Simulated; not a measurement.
{"formula": "AgInSnS4", "space_group": "Imma", "property": "band gap", "method": {"name": "HSE06, without phonons or spin–orbit coupling, but for the values that name the coupling", "program": "dft", "known_error": "In our tests on 80 compounds of Cu or Ag, HSE06 missed the measured gap by 0.35 eV on average, and was usually too narrow."}, "notes": ["HSE06's band edges were sought on its k-mesh, at points where the ground state's bands lie at or near their edges, and where its own levels pointed to a narrower gap. So a place that symmetry doesn't fix is usually taken from those bands, and is only rough.", "The change that spin–orbit coupling makes to the gap is from HSE06 made self-consistent with it.", "Coordinates of k are in the reciprocal axes of the conventional cell."], "structure": {"cell": {"a": 7.65, "b": 7.657, "c": 10.825}, "sites": [["Ag", "4e", 0, 0.25, 0.6177], ["In", "4a", 0, 0, 0], ["Sn", "4c", 0.25, 0.25, 0.25], ["S", "8h", 0, 0.0186, 0.2457], ["S", "8i", 0.2324, 0.25, 0.014]], "relaxed_in": "r²SCAN", "starting_structure": "a calculated one from the Materials Project"}, "values": {"band_gap_eV": 1.45, "gap_type": "indirect", "valence_top_at": "near k = (0, 0.5, 0)", "conduction_bottom_at": "Γ", "least_direct_gap_eV": 1.57, "least_direct_gap_at": "Γ", "band_gap_with_spin_orbit_eV": 1.45, "least_direct_gap_with_spin_orbit_eV": 1.57}, "ground_state": {"method": "r²SCAN", "program": "dft", "energy_above_hull_meV_per_atom": 0, "band_gap_eV": 0.92, "band_gap_with_spin_orbit_eV": 0.92, "magnetic_order": "none"}, "run_times": {"this_property": ["HSE06 single point with band energies (14 atoms, 48 k-points, bands at 6 k-points): 37 s on 16 vCPUs (AMD EPYC).", "HSE06 single point (14 atoms, 16 k-points): 13 s on 16 vCPUs (AMD EPYC).", "HSE06+SOC single point (14 atoms, 16 k-points): 58 s on 16 vCPUs (AMD EPYC).", "Together these used 29 vCPU-minutes."]}}